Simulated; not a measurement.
{"formula": "Ca2RuNbO6", "space_group": "P2_1/m", "property": "magnetic moments under pressure", "method": {"name": "r²SCAN, from cells of slightly less and more volume with the shape and atoms relaxed, at 0 K", "program": "dft", "known_error": "In our tests of r²SCAN on three strongly magnetic metals, the net moment's fall with pressure was within 12% of the measured one in two of them, but three times too small in YFe₂, and in 29 crystals whose d ln m/d ln V was 1 or more, another meta-GGA found no magnetic order in half, and typically differed by a factor of two in the rest."}, "notes": ["The remaining notes are on the crystal's structure and ground state.", "Without a U, r²SCAN can turn an insulating oxide or halide with moments into a metal.", "r²SCAN can give a metal moments that are too large, or that the real one lacks, and can choose the wrong order."], "caution": "The crystal's structure or ground state is in some doubt; see the notes after the results.", "values": {"log_moment_slope_with_log_volume": 0.11, "hydrostatic_bulk_modulus_GPa": 182}, "structure": {"cell": {"a": 5.416, "b": 7.726, "c": 5.629, "beta": 89.99}, "sites": [["Ca", "2e", 0.0122, 0.25, 0.4338], ["Ca", "2e", 0.4811, 0.25, 0.9521], ["Ru", "2a", 0, 0, 0], ["Nb", "2d", 0.5, 0, 0.5], ["O", "2e", 0.5943, 0.25, 0.5295], ["O", "2e", 0.904, 0.25, 0.0256], ["O", "4f", 0.2072, 0.0467, 0.6983], ["O", "4f", 0.3037, 0.0488, 0.2131]], "relaxed_in": "r²SCAN", "starting_structure": "a calculated one from the Open Quantum Materials Database"}, "ground_state": {"method": "r²SCAN", "program": "dft", "energy_above_hull_meV_per_atom": 28, "magnetic_order": "ferromagnetic", "kind_of_order_is_decided_in_this_method": false}, "notes_on_the_results": {"notes": ["With 2% less and more volume (steps of 0.02 in ln V), and the shape and atoms relaxed, in the same magnetic order, the pressure changes by +3.80 and −3.49 GPa, which is a bulk modulus of 182 GPa. Each 1% of volume changes a by 0.39%, b by 0.33% and c by 0.28%, and the angles too.", "The integral of the spin density's size, which is 0.12 μB per atom, changes by −0.25% when squeezed and by +0.21% when stretched, so d ln m/d ln V is 0.11. The net moment doesn't change.", "The remaining notes are on the crystal's structure and ground state.", "The magnetic order is undecided, since the lowest states are too close to rank with confidence.", "The ground state leaves out spin–orbit coupling, which is strong on Ru, and can change or remove the moments, and with them the order and any gap."]}, "run_times": {"this_property": ["r²SCAN relaxation in a fixed cell, 7 runs (20 atoms, 392 k-points, spin-polarised): from 45 s to 86 s (both of those: 4 steps) on 16 vCPUs (AMD EPYC), summing to 7.8 min."]}}